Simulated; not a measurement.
{"material": "amorphous In₅₆Zn₄₄ oxide", "nominal_atomic_percent": {"In": 24.56, "O": 56.14, "Zn": 19.3}, "how_its_cells_were_made": "The learned potential PET-MAD-S 1.6 cooled 6 melts of about 98 atoms (starting temperature 3000 to 3500 K) at 68 to 200 K/ps, with its pressure corrected to DFT's, to 45% of their starting temperature, and then to 300 K in a few ps. VASP, in r²SCAN+rVV10 without spin, then relaxed each glass's atoms and volume at 0 K. Springs kept the hot anions from pairing. So fast a quench leaves more disorder than a real glass has, and the composition may really crystallise or unmix.", "cell": "Number 2 of 6. One cell's values scatter about the glass's.", "atoms_in_the_cell": {"In": 24, "O": 55, "Zn": 19}, "structure": {"method": "A learned potential's quench, last relaxed in r²SCAN+rVV10 by our DFT code.", "cubic_cell_side_angstrom": 10.787, "positions_angstrom": {"In": [[9.88, 9.67, 4.77], [6.88, 0.7, 4.68], [2.16, 10.14, 0.07], [6.67, 1.72, 8.08], [4.68, 8.73, 4.37], [0.18, 7.14, 9.32], [4.62, 10.26, 8.71], [1.14, 1.49, 4.9], [9.77, 6.81, 6.49], [9.41, 1.76, 7.06], [10.07, 2.78, 10.05], [7.84, 9.17, 7.53], [1.11, 4.09, 6.93], [5.6, 5.5, 2.18], [7.3, 4.46, 9.61], [5.48, 7.6, 10.3], [10.58, 5.0, 1.38], [2.81, 4.77, 10.44], [3.99, 5.92, 5.0], [9.92, 0.95, 1.95], [7.77, 6.51, 4.2], [7.63, 2.87, 2.05], [7.49, 8.9, 2.22], [0.62, 9.95, 8.05]], "O": [[2.22, 2.37, 3.25], [3.6, 3.18, 0.68], [3.02, 10.22, 4.87], [4.25, 7.77, 6.19], [6.29, 9.32, 0.59], [0.34, 0.09, 3.54], [6.46, 4.14, 0.81], [1.55, 8.82, 1.74], [7.2, 6.53, 9.65], [9.73, 8.36, 7.94], [0.37, 8.07, 5.29], [8.41, 3.0, 8.57], [10.78, 0.17, 6.36], [8.85, 8.29, 3.62], [8.36, 1.26, 3.34], [5.78, 1.75, 1.87], [1.97, 5.18, 5.3], [4.24, 6.46, 0.92], [0.47, 9.22, 9.97], [2.45, 2.19, 6.34], [5.84, 0.79, 9.89], [7.51, 2.21, 6.14], [10.73, 5.59, 7.85], [8.1, 10.16, 5.73], [5.28, 0.45, 7.02], [7.36, 6.75, 1.96], [10.52, 2.96, 5.6], [8.99, 9.93, 1.13], [10.19, 6.98, 0.54], [3.75, 8.9, 10.02], [1.76, 8.25, 7.64], [7.36, 4.31, 3.81], [4.56, 6.28, 8.74], [0.3, 2.35, 8.28], [4.21, 4.47, 3.4], [5.35, 4.95, 6.3], [6.04, 8.69, 8.39], [7.65, 7.14, 6.34], [2.97, 7.54, 3.82], [0.98, 3.75, 0.21], [0.69, 1.0, 0.54], [5.2, 1.99, 4.63], [1.97, 6.58, 10.19], [5.99, 9.96, 3.4], [8.6, 1.77, 0.43], [1.36, 5.72, 2.52], [2.67, 3.93, 8.45], [2.52, 0.21, 8.83], [9.12, 4.63, 10.69], [5.63, 3.36, 8.95], [8.31, 0.24, 8.49], [3.31, 0.2, 1.63], [9.72, 5.73, 4.67], [9.8, 3.37, 2.47], [5.69, 6.86, 3.95]], "Zn": [[3.93, 1.06, 5.78], [2.22, 10.1, 3.05], [2.01, 2.21, 1.23], [4.44, 4.47, 7.9], [7.76, 0.09, 10.47], [0.81, 6.57, 4.17], [2.22, 4.26, 3.49], [5.81, 6.96, 7.24], [2.29, 8.48, 5.8], [4.3, 2.47, 2.93], [3.06, 7.47, 8.74], [2.28, 2.01, 8.36], [5.28, 2.5, 0.05], [2.62, 7.19, 1.78], [9.34, 3.81, 4.31], [8.36, 6.51, 0.36], [5.22, 10.71, 1.48], [10.53, 8.81, 1.06], [6.24, 3.58, 5.27]]}}, "density": {"method": "The volume that VASP's r²SCAN+rVV10 gave after the learned potential's quench.", "known_error": "It was 4% from the measured density (root mean square) in 45 oxide glasses and dense films.", "g_per_cm3": 6.45}, "thermal_conductivity": {"method": "Calculated by the harmonic theory of Allen and Feldman, in r²SCAN+rVV10 without spin, by our plane-wave PAW DFT code. That relaxed the cell's atoms again at its volume, to 0.003 eV/Å, and found its force constants by perturbation theory, at 500 eV and Γ. They were interpolated to 4×4×4 wavevectors, with the long-ranged forces of the Born charges. A mode's diffusivity sums its couplings to the others by the heat flux, and we gave that sum's delta function a Gaussian's standard deviation of 0.96 meV, which is four spacings of the lower half of the modes. The modes have Bose–Einstein statistics, and the structure is frozen at every temperature. Anharmonicity, the long free paths of sound waves, any electrons' heat and a film's interfaces are left out.", "known_error": "It usually reads low, and it failed its check on films. For about 55 bulk oxide glasses at room temperature, it gave a median 0.8 of the measured value, and 0.65 to 1.1 for eight in ten. About a quarter of those were measured as diffusivities, which we multiplied by our own heat capacities. For 19 oxide and nitride films the median was 0.8 too, but that range was 0.5 to 1.6, and it predicted the changes between one laboratory's films no better than assuming none. In–Zn and In–Ga–Zn oxides read 0.45 to 0.75, and no oxide of Hf or Zr could be checked. Other temperatures are nearly unchecked, and the cold values can be much lower still, as Si₃N₄'s was at 100 K.", "at_300_k_w_per_m_k": 0.797, "along_x_y_and_z_at_300_k_w_per_m_k": [0.841, 0.768, 0.781], "by_temperature_w_per_m_k": {"100 K": 0.456, "150 K": 0.594, "200 K": 0.688, "250 K": 0.753, "300 K": 0.797, "400 K": 0.849, "500 K": 0.877, "600 K": 0.893}}, "dielectric_response": {"method": "Perturbation theory in r²SCAN+rVV10 by our DFT code, on a shifted 2×2×2 mesh, with the ions' part from the harmonic modes at Γ. One soft mode can dominate that part in a cell.", "known_error": "These weren't themselves checked against measurements. In 356 oxide cells both constants were a median 2% above those of a method in VASP, whose static constant erred by about 25% against measured oxides. That one was 1.6 to 1.8 times too high for five of nine films with much La or Zr, and only 0.4 to 0.6 of the four highest measured constants, those of Nb₂O₅, SrTa₂O₆, LaLuO₃ and a bismuth borate.", "electronic_dielectric_constant": 4.52, "static_dielectric_constant": 14.6, "mean_born_charges_e": {"In": 3.2, "O": -2.14, "Zn": 2.15}}, "notes_on_the_results": {"remarks": ["1 of the 6 melts showed Bragg peaks at first, and ended amorphous only when cooled again, faster."]}, "run_times": ["r²SCAN+rVV10 relaxation, perturbation theory with a field and Allen–Feldman sums in our DFT code (98 atoms): 627 s on 16 vCPUs (AMD EPYC)."]}